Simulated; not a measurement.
{"formula": "CdGaAsS", "space_group": "R3m", "property": "band gap under pressure", "method": {"name": "r²SCAN, from cells of slightly less and more volume with the shape and atoms relaxed, at 0 K", "program": "dft", "known_error": "In our tests of r²SCAN on nine mostly stiff crystals without moments, the gap's dE/d ln V was on average 1.0 eV from the measured one and its dE/dP 7 meV per GPa, though a soft crystal's error per GPa can be many times that."}, "values": {"gap_slope_with_pressure_meV_per_GPa": 86.2, "gap_slope_with_log_volume_eV": -5.66, "least_direct_gap_slope_with_log_volume_eV": -5.66, "hydrostatic_bulk_modulus_GPa": 65.7}, "structure": {"cell": {"a": 4.05, "c": 20.21}, "sites": [["Cd", "3a", 0, 0, 0], ["Ga", "3a", 0, 0, 0.4997], ["As", "3a", 0, 0, 0.8709], ["S", "3a", 0, 0, 0.3843]], "relaxed_in": "r²SCAN", "starting_structure": "a calculated one, made by putting other elements into a structure from the Materials Project or the Crystallography Open Database and relaxing it with the learned potential PET-OMat"}, "ground_state": {"method": "r²SCAN", "program": "dft", "energy_above_hull_meV_per_atom": 12, "band_gap_eV": 1.0, "magnetic_order": "none"}, "notes_on_the_results": {"notes": ["With 2% less and more volume (steps of 0.02 in ln V), and the shape and atoms relaxed, the pressure changes by +1.37 and −1.25 GPa, which is a bulk modulus of 65.7 GPa. Each 1% of volume changes a by 0.36% and c by 0.28%.", "The r²SCAN gap changes by +112 meV when squeezed and by −114 meV when stretched, so dE/d ln V is −5.66 eV and dE/dP is 86.2 meV per GPa.", "The gap stays direct, so the least direct gap has nearly the same slope.", "The remaining notes are on the crystal's structure and ground state.", "At its size, the gap in r²SCAN is typically 20 to 40% too narrow, by our tests, and can be under half the real one."]}, "run_times": {"this_property": ["r²SCAN relaxation in a fixed cell, 5 runs (4 atoms, 500 k-points): from 20 s (2 steps) to 56 s (4 steps) on 4 vCPUs (AMD EPYC), summing to 2.7 min.", "r²SCAN single point with band energies, 3 runs (4 atoms, bands at 39 k-points): from 6 s (108 k-points) to 8 s (256 k-points) on 4 vCPUs (AMD EPYC), summing to 22 s.", "Together these used 12 vCPU-minutes."]}}